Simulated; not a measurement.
{"formula": "Rb3BAs2", "space_group": "C2/c", "property": "surface energy and band edges", "of": {"face": "(1 1 -1)", "termination": "Rb, with As at 0.83 Å beneath it as cut"}, "method": {"name": "r²SCAN+rVV10 on a slab, with HSE06 for the band edges that are marked so", "program": "dft", "known_error": "In our tests on ten faces, ionisation energies were on average 0.4 eV off in HSE06 and 0.8 in r²SCAN, and up to 1.1 and 1.7 too low (MgO), and seven faces' affinities 0.3 and 0.4 eV off on average, and up to 0.9 and 1.2; the surface energy is untested."}, "notes": ["The cut breaks 11.9 Rb–As (3.47 to 3.67 Å) bonds per nm², besides 4.5 Rb–Rb (4.23 to 4.32 Å) contacts, for the two new faces together.", "The slab is bare and stoichiometric. A learned potential (PET-OMat) chose its cut and starting positions, from which r²SCAN+rVV10 relaxed it, with its middle held. A reconstruction may have been missed.", "The remaining notes are on the crystal's structure and ground state.", "The gap in r²SCAN+rVV10 is typically 20 to 30% too narrow, by our tests."], "structure": {"cell": {"a": 9.693, "b": 9.356, "c": 9.621, "beta": 111.25}, "sites": [["Rb", "4e", 0, 0.1502, 0.25], ["Rb", "8f", 0.2058, 0.447, 0.9833], ["B", "4e", 0, 0.7833, 0.25], ["As", "8f", 0.126, 0.2201, 0.6421]], "relaxed_in": "r²SCAN+rVV10", "starting_structure": "a calculated one from the Materials Project", "slab": {"atoms": 36, "thickness_A": 18.2, "surface_cell": {"a": 6.74, "b": 10.2, "gamma": 77.1}}}, "values": {"surface_energy_J_per_m2": 0.27, "ionisation_energy_eV": 3.02, "electron_affinity_eV": 1.22, "ionisation_energy_hse06_eV": 3.2, "electron_affinity_hse06_eV": 1.08, "gap_at_face_eV": 1.81, "tensile_surface_stress_averaged_over_directions_N_per_m": 0.2, "outer_atoms_move_out_from_slab_middle_A": {"Rb": -0.27}}, "ground_state": {"method": "r²SCAN+rVV10", "program": "dft", "energy_above_hull_meV_per_atom": 0, "magnetic_order": "none"}, "run_times": {"this_property": ["The learned potential PET-OMat, first guess at the structure, which DFT may not use (12 atoms): 9 s on 4 vCPUs (AMD EPYC).", "The learned potential PET-OMat, screening and relaxations of candidate slabs, 3 runs (at most 128 atoms): from 36 s (1 face) to 6.7 min (16 faces) on 16 vCPUs (AMD EPYC), summing to 8.1 min.", "r²SCAN+rVV10 relaxation in a fixed cell, 7 runs (cell with vacuum): from 12 s (24 atoms, 6 k-points, 5 steps) to 31 s (36 atoms, 6 k-points, 4 steps) on 16 vCPUs, summing to 2.4 min.", "r²SCAN+rVV10 single point, 8 runs (cell with vacuum): from 5 s (24 atoms, 4 k-points) to 46 s (36 atoms, 9 k-points) on 16 vCPUs, summing to 2.4 min.", "r²SCAN+rVV10 single point, 5 runs: from 9 s (12 atoms, 3×3×3 k-mesh) to 34 s (24 atoms, 4 k-points, cell with vacuum) on 4 vCPUs (Intel Xeon), summing to 1.7 min.", "r²SCAN+rVV10 single point with band energies, 3 runs (36 atoms, cell with vacuum): from 23 s (6 k-points, bands at 17 k-points) to 80 s (9 k-points, bands at 17 k-points) on 16 vCPUs (AMD EPYC), summing to 2.1 min.", "r²SCAN+rVV10 single point with band energies, 2 runs (12 atoms, bands at 1 k-point): 11 s (18 k-points) and 14 s (30 k-points) on 4 vCPUs (Intel Xeon).", "HSE06 single point with band energies (12 atoms, 30 k-points, bands at 4 k-points): 11 s on 16 vCPUs (AMD EPYC).", "HSE06 single point, 3 runs (24 atoms, 4 k-points, cell with vacuum): 16 to 20 s each on 16 vCPUs (AMD EPYC), summing to 53 s.", "Together these used 4.4 vCPU-hours.", "These runs were for 4 cuts of its faces together."]}}